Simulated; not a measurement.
{"formula": "MnTi5S10", "space_group": "P-3m1", "property": "magnetocrystalline anisotropy and orbital moments", "method": {"name": "r²SCAN with spin–orbit coupling, in the projected form, by second variation, summed by tetrahedra", "program": "dft", "known_error": "On 20 ferromagnetic metals in our tests, given their measured structures and orders, it had the measured easy direction for 16 and the anisotropy constant within a factor of two for 10, but another order can reverse its sign. r²SCAN has no unique form for spins that can tilt. On 60 random magnets with small cells, in the DFT code but with smearing, older PAW data and coarser k-meshes, the spin–orbit part in its multicollinear form, which we trust less, differed from the projected form's by a median of 21%, and had the other sign for 6. In the projected form, second variation came within 10% of self-consistent runs for 56 of the 58 of those that had both."}, "notes": ["These values belong to the calculated collinear order, which may well not be the real one, and another order would have others.", "The anisotropy is for 0 K, and includes the dipolar energy. We haven't tested the orbital moments against measurements.", "An element's sites are numbered as they come in the structure.", "The remaining notes are on the crystal's structure and ground state.", "Without a U, r²SCAN+rVV10 can turn an insulating sulfide or selenide with moments into a metal, as r²SCAN did GaV₄S₈ in our tests, though most such metals had no gap in HSE06 either.", "r²SCAN+rVV10 can give a metal moments that are too large, or that the real one lacks, and can choose the wrong order."], "caution": "The crystal's structure or ground state is in some doubt; see the notes after the results.", "values": {"anisotropy_constant_MJ_per_m3": -0.16, "anisotropy_energy_meV_per_magnetic_atom": -0.3, "easy_plane_at_right_angles_to": "c", "direction_is_clear_of_the_k_point_error": true, "spin_magnetisation_T": 0.12, "orbital_moments_μB": {"spins along c": {"Mn": 0.012, "Ti2": -0.011}, "spins along a": {"Mn": 0.013, "Ti2": -0.015}}}, "structure": {"cell": {"a": 3.44, "c": 28.86}, "sites": [["Mn", "1a", 0, 0, 0], ["Ti", "1b", 0, 0, 0.5], ["Ti", "2c", 0, 0, 0.1065], ["Ti", "2c", 0, 0, 0.3022], ["S", "2d", "1/3", "2/3", 0.0526], ["S", "2d", "1/3", "2/3", 0.2537], ["S", "2d", "1/3", "2/3", 0.4517], ["S", "2d", "1/3", "2/3", 0.6496], ["S", "2d", "1/3", "2/3", 0.8473]], "relaxed_in": "r²SCAN+rVV10", "starting_structure": "a calculated one from the Materials Project"}, "ground_state": {"method": "r²SCAN+rVV10", "program": "dft", "energy_above_hull_meV_per_atom": 59, "magnetic_order": "ferrimagnetic", "kind_of_order_is_decided_in_this_method": false}, "notes_on_the_results": {"notes": ["Spin–orbit coupling is added to the collinear state by second variation. In r²SCAN the spin moments within atomic spheres are Mn 3.99, Ti2 −0.48, S1 0.07 μB. The magnetic atoms are taken to be those of Mn.", "The spins lie in the plane at right angles to c. Along c they cost 0.303 meV per magnetic atom more, so K = −0.164 MJ/m³, to within about 0.001 from the k-points and how they are summed.", "In meV per magnetic atom, the energy along a less that along c is made of −0.107 from spin–orbit coupling in second variation with smearing, +0.001 from removing the smearing and −0.198 from the dipolar fields between the atoms (without a sample's shape). Half the change in each element's spin–orbit energy is Mn −0.077, Ti −0.021, S −0.007. That splits what two elements cause together equally between them, and would add up to the first part if second order were exact.", "Orbital moments are means over a site's atoms, projected on orthogonalised (Löwdin) atomic orbitals, in second variation, and positive where parallel to the atom's spin.", "The anisotropy field 2|K|/M would be 3.38 T, but no field, magnetic hardness or energy product is given as a value where μ₀M is under 0.2 T.", "The dipolar part is summed over the spin density of the run without spin–orbit coupling. It leaves out each atom's field on itself, taking an atom to be all the points that lie nearest to it. With touching spheres as the atoms, it would be −0.201 meV per magnetic atom, in place of −0.198.", "In its projected form, r²SCAN sees the spin density only along the direction that is being tested, so a tilt of the spins away from that direction has no exchange field.", "The finest k-mesh has 1,152 points. The directions' energies are summed on it by tetrahedra, which have no smearing but converge more slowly with the k-mesh. The density, the spin and orbital moments and the elements' shares have a Gaussian smearing of 0.1 eV. The PAW data and the cutoff, of 528 eV, are the defaults of the DFT code.", "The remaining notes are on the crystal's structure and ground state.", "The magnetic order is undecided, since the lowest states are too close to rank with confidence."]}, "run_times": {"this_property": ["r²SCAN single point (16 atoms, 144 k-points, spin-polarised): 30 s on 4 vCPUs (Intel Xeon).", "NumPy and SciPy, dipolar sum over the spin density: 13 s on 4 vCPUs (Intel Xeon).", "r²SCAN single point with force-theorem magnetic anisotropy, continued from the converged state (16 atoms, 144 k-points, 1,152-point k-mesh for the non-self-consistent bands, spin-polarised): 3.9 min on 4 vCPUs (Intel Xeon).", "Together these used 19 vCPU-minutes."]}}